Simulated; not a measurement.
{"formula": "SnNbF7", "space_group": "P2_1/m", "property": "electronic permittivity and Born charges", "method": {"name": "HSE06 perturbation theory, with the ions held, on the structure from r²SCAN+rVV10", "program": "dft", "known_error": "In our tests of HSE06 on 19 crystals without moments, the electronic permittivity was typically 2% from the measured one, and at worst 35% too low."}, "notes": ["Those differ slightly, which adds to the error of any difference between the runs, and can by itself fail a check.", "The indices and the reflectance, at normal incidence, hold well below the gap and above the vibrations, and the polarisability is by Clausius and Mossotti's relation. A single permittivity is a mean over directions, and the single index and the reflectance follow from the mean electronic permittivity. The principal indices are listed lowest first, and the birefringence is their spread.", "Tensors have x along a and y in the plane of a and b, and a Born tensor is that of the atom at its site's listed position, with a row for each direction of the field. An element's sites are numbered in the structure's order.", "The values leave out spin–orbit coupling.", "The remaining notes are on the crystal's structure and ground state.", "The gap of a halide in r²SCAN+rVV10 is typically 25 to 35% too narrow, by our tests."], "caution": "Some of these results are doubtful; see the notes after them.", "values": {"electronic_permittivity": 3.0, "refractive_index": 1.73, "principal_refractive_indices": [1.723, 1.725, 1.752], "birefringence": 0.029, "reflectance_below_the_gap": 0.072, "electronic_polarisability_Å3_per_formula_unit": 11.4, "electronic_permittivity_tensor": [[2.97, 0, 0.02], [0, 2.98, 0], [0.02, 0, 3.06]], "born_charges_e": [{"site": "Sn", "mean": 3.55, "tensor": [[3.5, 0, -0.02], [0, 3.54, 0], [0.06, 0, 3.63]]}, {"site": "Nb", "mean": 5.7, "tensor": [[5.74, 0, 0.28], [0, 5.39, 0], [0.09, 0, 5.96]]}, {"site": "F1", "mean": -1.41, "tensor": [[-1.17, 0, -1.08], [0, -0.51, 0], [-1.13, 0, -2.55]]}, {"site": "F2", "mean": -1.42, "tensor": [[-1.67, 0, 1.11], [0, -0.55, 0], [1.15, 0, -2.03]]}, {"site": "F3", "mean": -1.2, "tensor": [[-1.66, 0, 0.8], [0, -0.52, 0], [0.87, 0, -1.43]]}, {"site": "F4", "mean": -1.49, "tensor": [[-1.24, -0.69, -0.59], [-0.73, -2.07, -0.23], [-0.52, -0.18, -1.18]]}, {"site": "F5", "mean": -1.12, "tensor": [[-1.13, -0.75, 0.04], [-0.77, -1.61, 0.04], [0, 0.01, -0.61]]}]}, "structure": {"cell": {"a": 4.877, "b": 7.264, "c": 6.731, "beta": 93.69}, "sites": [["Sn", "2e", 0.0503, 0.25, 0.1698], ["Nb", "2e", 0.5428, 0.25, 0.7015], ["F", "2e", 0.3773, 0.25, 0.4175], ["F", "2e", 0.404, 0.25, 0.9849], ["F", "2e", 0.8494, 0.25, 0.5447], ["F", "4f", 0.2014, 0.571, 0.1486], ["F", "4f", 0.3193, 0.0399, 0.6942]], "relaxed_in": "r²SCAN+rVV10", "starting_structure": "a guess, made by putting other elements into another crystal's structure, and relaxing or resizing it with learned potentials"}, "ground_state": {"method": "r²SCAN+rVV10", "program": "dft", "energy_above_hull_meV_per_atom": 0, "magnetic_order": "none"}, "notes_on_the_results": {"notes": ["The field's k-mesh was a little too coarse. So HSE06's response is corrected by two thirds of the change that r²SCAN shows from that mesh to a converged one, since HSE06's electronic permittivity changed by about that share in our tests. Uncorrected, the mean electronic permittivity is 2.99.", "Light that passes straight through the layers has indices of 1.725 and 1.750, which differ by 0.024.", "The structure's stability wasn't tested in HSE06. In r²SCAN+rVV10 a vibration at Γ is imaginary, at 44i cm⁻¹."]}, "run_times": {"this_property": ["HSE06 single point (18 atoms, 12 k-points): 12 s on 16 vCPUs (Intel Xeon).", "HSE06 DFPT permittivity and Born charges with their ground state (18 atoms, 12 k-points): 4.0 min on 16 vCPUs (Intel Xeon).", "r²SCAN DFPT permittivity and Born charges with their ground state (18 atoms, 12 k-points): 35 s on 16 vCPUs (Intel Xeon).", "r²SCAN DFPT permittivity and Born charges with their ground state (18 atoms, 40 k-points, further k-points of its own for the field's response): 17 s on 16 vCPUs (AMD EPYC).", "Together these used 81 vCPU-minutes."]}}